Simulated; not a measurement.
{"formula": "Pd3PtAg4", "space_group": "Immm", "property": "optical response and colour of a metal", "method": {"name": "r²SCAN", "program": "dft", "known_error": "In our tests on 21 metals, its reflectance near 633 nm missed the measured one by 4 percentage points in the median, but by 19 to 28 in copper, TiN and AuAl₂, and in an earlier test by 38 in VN."}, "notes": ["The spectrum is that of independent particles, without local fields or spin–orbit coupling. The free electrons' damping isn't calculated, but taken as 0.1 eV. The transitions between bands are smeared by 0.1 eV, and their lifetimes, which would smooth peaks and dips, are left out.", "A reflectance is a flat surface's at normal incidence, and the colour is that of its mirror reflection in daylight. They and ε are means over polarisations. The film is free-standing and has that mean ε, and the sunlight is AM1.5G. The sphere is far smaller than the wavelength, and a value for a range is a mean over photon energy.", "r²SCAN puts the filled d bands of Ag too high, so any transitions from them begin too low, in a true metal by some tenths of an eV.", "The lowest plasmon is taken as the first energy at which ε₁ rises through zero with an ε₂ under 2, or under 5 if that zero is sharp."], "structure": {"cell": {"a": 2.873, "b": 4.724, "c": 18.998}, "sites": [["Pd", "2a", 0, 0, 0], ["Pd", "4i", 0, 0, 0.2499], ["Pt", "2c", 0.5, 0.5, 0], ["Ag", "4j", 0.5, 0, 0.1255], ["Ag", "4j", 0.5, 0, 0.3742]], "relaxed_in": "r²SCAN", "starting_structure": "a calculated one from the Alexandria database"}, "values": {"unscreened_plasma_energy_of_free_electrons_eV": 6.44, "least_unscreened_plasma_energy_over_polarisations_eV": 5.7, "polarisation_of_plasmon_and_onset": "along a", "lowest_plasmon_eV": null, "interband_onset_eV": null, "reflectance_percent": {"450 nm": 54, "550 nm": 59, "633 nm": 63, "650 nm": 64}, "permittivity_at_633_nm": {"ε1": -8.6, "ε2": 14}, "interband_ε2": {"0.5 eV": 34, "0.75 eV": 24, "1 eV": 22, "1.25 eV": 20, "1.5 eV": 18, "2 eV": 14, "3 eV": 9.5, "5 eV": 4.5}, "plasmonic_quality_−ε1/ε2_at_633_nm": 0.6, "colour_CIELAB": {"L*": 81, "a*": 2, "b*": 5, "C*": 5}, "sunlight_absorbed_by_an_opaque_piece_percent": 32, "daylight_through_a_10_nm_film_percent": 32, "width_of_hyperbolic_range_eV": 0.0, "absorption_of_a_small_sphere_in_water_um2_per_um3": {"400 to 700 nm": 22, "700 to 1350 nm": 4.8}, "mean_interband_ε2_from_800_to_2500_nm": 22}, "ground_state": {"method": "r²SCAN", "program": "dft", "energy_above_hull_meV_per_atom": 48, "magnetic_order": "none"}, "notes_on_the_results": {"notes": ["The free electrons' plasma energy is 6.44 eV (7.0 along a, 6.5 along b and 5.7 along c). The plasmon is given for light polarised along a, where the crystal conducts best. That polarisation's ε₁ first rises through zero at 6.78 eV, but with an ε₂ of 2.6 that is too damped to count as a plasmon. With such a loss a zero counts only if its width is under a fifth of its energy, and this one's width is 5.59 eV. That polarisation has no plasmon up to 24 eV.", "For light polarised along a, the ε₂ of the transitions between bands is already over 1 at 0.3 eV, the lowest energy that is looked at, so no onset is given.", "At 633 nm, depending on the polarisation, it reflects 64% along a, 61% along b and 65% along c, a contrast of 4 points.", "The absorption of a small sphere of it in water has no strong, clear peak between 0.5 and 5 eV, but rises to 97 μm² per μm³ by 5 eV. The sphere's plasmon needs ε₁ near −3.5 and a small ε₂.", "From 6.29 eV to 6.59 eV, ε₁ is negative for one polarisation and positive for another, and that is the widest of several such stretches. But to count as hyperbolic it has to be larger in size than ε₂ in both, and no such range is 0.05 eV wide. Within that stretch it comes nearest at 6.48 eV, where ε is −0.19 + 2.8i along a, −0.31 + 3.3i along b and 0.05 + 3.2i along c."]}, "run_times": {"this_property": ["r²SCAN single point with independent-particle optics (8 atoms, 512 k-points, 137 bands, k·p interpolation between the k-points): 5.1 min on 4 vCPUs (Intel Xeon)."]}}